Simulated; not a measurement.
{"formula": "Mn5Ru", "space_group": "C2/m", "property": "relaxed structure and formation energy", "method": {"name": "r²SCAN", "program": "dft", "known_error": "On magnetic metals in our tests, it missed measured formation enthalpies by 0.08 eV per atom and volumes by 2% on average. Its competing phases and elements may have used any of our builds. Put on one zero, their energies agreed within 0.13 meV per atom in nine of ten, but about one magnetic run in fifty ended in another state."}, "notes": ["A learned potential took the relaxation's first steps, and DFT finished it. No distortion of lower symmetry was looked for, except any that an order of spins or orbitals brings, so the crystal may be unstable against one.", "The hull is built from a list of measured and predicted phases of these elements, in the same method. Most of those were relaxed by a learned potential and then loosely by DFT, which in a few left the potential's cell as it was.", "In our tests the cohesive energies of 22 transition metals missed by 0.4 eV per atom on average, and a compound carries its elements' errors in proportion.", "The states at the Fermi level are averaged over about 0.1 eV.", "A label such as Mn1 counts that element's sites, in the structure's order.", "The formation energy is relative to antiferromagnetic δ-Mn (lower in r²SCAN than its usual form) and hcp Ru.", "r²SCAN can give a metal moments that are too large, or that the real one lacks, and can choose the wrong order.", "r²SCAN's large moments on Mn made several metals' volumes over 5% too large in our tests."], "caution": "Some of these results are doubtful; see the notes after them.", "values": {"formation_energy_eV_per_atom": -0.095, "energy_above_hull_meV_per_atom": 6, "cohesive_energy_eV_per_atom": 3.83, "band_gap_eV": 0.0, "states_at_fermi_level_per_eV_per_atom": 0.62, "unenhanced_sommerfeld_coefficient_mJ_per_K2_per_mol_of_atoms": 1.45, "density_g_per_cm3": 7.38, "volume_Å3_per_atom": 14.1, "magnetic_order": "antiferromagnetic", "kind_of_order_is_decided_in_this_method": true, "net_moment_μB_per_formula_unit": 0.0, "dimensions_of_bonding": 3, "is_polar": false, "nearest_neighbours_Å": {"Mn–Mn": 2.6, "Mn–Ru": 2.64}, "neighbours": {"Mn1": "10 Mn (4 at 2.65, 4 at 2.69 and 2 at 2.87 Å) and 2 Ru at 2.85 Å [cuboctahedron]", "Mn2": "9 Mn at 2.60 to 2.87 Å and 3 Ru (2 at 2.68 and 1 at 2.78 Å) [cuboctahedron]", "Mn3": "2 Ru at 2.64 Å and 10 Mn at 2.65 to 2.87 Å [cuboctahedron]", "Ru": "12 Mn at 2.64 to 2.85 Å [cuboctahedron]"}, "shortest_distances_of_other_pairs_Å": {"Ru–Ru": 3.49}, "lowest_mixture_of_other_formulas": [{"formula": "Mn3Ru", "space_group": "P4/mmm", "share_of_atoms": 0.667, "formation_energy_eV_per_atom": -0.151, "structure_is_from": "our own calculations"}, {"formula": "Mn", "share_of_atoms": 0.333}], "energy_above_that_mixture_meV_per_atom": 6}, "structure": {"cell": {"a": 8.964, "b": 3.488, "c": 5.706, "beta": 108.51}, "sites": [["Mn", "2a", 0, 0, 0], ["Mn", "4i", 0.3273, 0, 0.6623], ["Mn", "4i", 0.3374, 0, 0.1696], ["Ru", "2c", 0, 0, 0.5]], "relaxed_in": "r²SCAN", "before_relaxation": {"source": "a calculated one from the Alexandria database", "space_group": "Cm", "cell": {"a": 9.265, "b": 2.566, "c": 5.97, "beta": 104.79}, "sites": [["Mn", "2a", 0, 0, 0], ["Mn", "2a", 0.0528, 0, 0.6213], ["Mn", "2a", 0.3292, 0, 0.6771], ["Mn", "2a", 0.6593, 0, 0.3442], ["Mn", "2a", 0.7134, 0, 0.9391], ["Ru", "2a", 0.3817, 0, 0.2788]]}}, "notes_on_the_results": {"notes": ["The crystal's relaxation moved far from the starting structure.", "The crystal's relaxation began in space group Cm with 6 atoms in the primitive cell, and ended within 0.03 Å of the higher symmetry of space group C2/m.", "Another structure of this formula, one from Alexandria in space group Cmmm, lies 1 meV per atom above the crystal, which counts as a tie, and has nearly the same volume."]}, "run_times": {"relaxation_and_ground_state": ["The learned potential PET-OMat, first guess at the structure, which DFT may not use (6 atoms): 6 s on 4 vCPUs (AMD EPYC).", "r²SCAN single point, 2 runs (6 atoms, spin-polarised): 91 s (750 k-points, light settings) and 4.9 min (144 k-points) on 4 vCPUs (Intel Xeon).", "r²SCAN relaxation, 15 runs (spin-polarised): from 14 s (6 atoms, 480 k-points, 3 steps) to 2.0 min (12 atoms, 240 k-points, 8 steps) on 16 vCPUs, summing to 13 min.", "r²SCAN single point, 29 runs (6 atoms, spin-polarised, light settings): from 27 s (525 k-points) to 2.2 min (750 k-points) on 4 vCPUs (Intel Xeon), summing to 19 min.", "r²SCAN single point, 32 runs (spin-polarised): from 11 s to 55 s (both of those: 12 atoms, 288 k-points, light settings) on 16 vCPUs (Intel Xeon), summing to 12 min.", "r²SCAN single point with band energies (12 atoms, 480 k-points, bands at 342 k-points, spin-polarised): 52 s on 16 vCPUs (Intel Xeon).", "Together these used 8.7 vCPU-hours."]}}